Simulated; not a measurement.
{"title": "Infrared bands before and after a step. Ligand exchange on a hydrogen-ended face, on Si(100)-(2×1), with one H on each dimer atom: HfCl₄ binds at Si–H and loses Cl as HCl", "sort": "ligand exchange on a hydrogen-ended face", "process": "Steps of this sort occur in a precursor's half-cycle of atomic layer deposition. These molecules and this surface are one of many combinations that were calculated for comparison, and need not be a working process.", "equation": "Si–H* + HfCl₄ → Si–HfCl₃* + HCl", "notation": "A star marks what is bound to the surface.", "surface": "Si(100)-(2×1), with one H on each dimer atom", "molecules": ["HfCl₄, hafnium tetrachloride", "HCl, hydrogen chloride"], "series": [{"series": "on several surfaces: HfCl₄ binds at X–H and loses Cl as HCl", "what_changes": "the surface", "here": "Si(100)-(2×1), with one H on each dimer atom"}, {"series": "on Si(100)-(2×1), with one H on each dimer atom: MCl₄ binds at Si–H and loses Cl as HCl", "what_changes": "the central atom M", "here": "Hf"}, {"series": "on Si(100)-(2×1), with one H on each dimer atom: HfL₄ binds at Si–H and loses L as HL", "what_changes": "the ligand L", "here": "Cl"}], "method": {"structures": "The slab was cut from the bulk crystal, with 7 atomic layers and an H-capped back. The lowest 2 layers and their H are held. The cell has r²SCAN+rVV10's own lattice constants. This is the flat monohydride, whereas a wafer that was last cleaned in HF is rougher and richer in H. A learned potential (or in a few steps a rule) proposed the step's product, and r²SCAN+rVV10 in our DFT code relaxed it and the surface before the step. Lower forms may exist. The periodic cell is 10.87 by 10.87 Å at 90°, with about 10 Å of vacuum along z. For this record each method relaxed all but the 32 held atoms again, in that same cell, by our quasi-Newton optimiser on VASP's forces, to 0.015 eV/Å unless a doubt says otherwise.", "dft": "Plane-wave PAW DFT in VASP 6.6.1, with a cutoff of 520 eV, a 2×2 mesh of k-points shifted from Γ by 0.5 and 0.5 of a step, Gaussian smearing of 0.01 eV, a dipole correction, and no spin unless a note says so. A value is r²SCAN+rVV10's unless it names another method.", "vibrations": "Each method's force constants are from central differences of its forces, at ±0.03 Å, or ±0.015 Å for an H on C, N, O, F or another H. Only the atoms whose positions are listed move: the added and the reacting groups, some other groups whose bond to H the step stretches, shortens or turns, and some of the atoms that hold them. The others are held in place, and atoms that a translation of the slab relates share their constants.", "bands": "A band gathers nearby modes with one assignment, and gives their summed intensity and their mean wavenumber, weighted by the intensities of r²SCAN+rVV10's modes. Another method's modes, and those with every moving H replaced by D, are matched by overlap, and left out where that is poor. Modes under 300 cm⁻¹ aren't given, nor the slab's own, nor most that are dark because like groups move out of phase. A band's coupling is the kinetic energy that the held neighbours would have as free masses, as a share of its own. It's stated from 4%, where the band is less sure, and the band is left out from 8%, or from 30% for a ligand's own motion. Some that are given still lie among the slab's own phonons, and would mix with them.", "assignments": "Our code makes the assignments, by each bond's share of the potential energy and the bends' kinetic energies. Shares are rough for bends, and for bonds in a ring or a bridge, so a name with a share under half is unsure too. “On” lists a group's bonded neighbours, and a dash says nothing of a bond's order. Symmetric and antisymmetric compare a bridge's bonds to like atoms, and otherwise the like bonds of the atom that is named first. A force constant is the Cartesian one between the bond's two atoms, along the bond, and not a valence one.", "intensities": "An intensity is the usual double-harmonic one, per mole of cells, for only the named directions of the field. The normal one is from the slope of the whole cell's dipole, so it includes the slab's screening, and is that for a field in the vacuum. That slope is found from the forces in fields of ±0.1 V/Å. The in-plane one sums both directions, from PBEsol's Born charges by perturbation theory, with no dipole correction. These are rough on so few k-points, and what their sum misses zero by is taken off the slab's own heavy atoms. ", "anharmonicity": "“With anharmonicity” is an estimate for stretches of H, which takes each bond as a Morse oscillator whose exponent is from DFT's forces at ±0.06 Å, with one exponent for all of a carbon's H. It's rough for hydrogen-bonded groups."}, "known_errors": ["Against 31 measured bands of groups on semiconductors, r²SCAN+rVV10's wavenumbers (with anharmonicity for stretches of H, and otherwise harmonic) are a median 0.6% off, or 12 cm⁻¹, with 12 too high. 30 are within 6%, and the worst is 7% off. Of 23 differences of 20 cm⁻¹ or more between like bands, 23 have the right sign, and their median error is 30%. That passed our marks, which were a median of 2.5%, nine in ten within 6%, four signs in five, and differences to 50%.", "Intensities weren't checked on surfaces. In 21 measured bands of 8 small gases, r²SCAN+rVV10's are a median 18% off, and lie between 0.7 and 1.6 times the measured ones, which are themselves unsure by 10 to 20%.", "On 10 structures, letting one more shell of atoms move moved the bands above 1200 cm⁻¹ by a median of under 0.1% (at most 0.9%), and moved or split the lower ones by a median 0.7% (at most 7.4%). The former's intensities of over 10 km/mol changed by a median of under 1% (at most 87%).", "On 10 structures, a cutoff of 800 eV with finer grids (or on a metal a finer k-mesh and semicore shells) moved the bands above 1200 cm⁻¹ by a median 0.4% (at most 0.9%), and moved or split the lower ones by a median 0.2% (at most 2.1%). The former's intensities of over 10 km/mol changed by a median 3% (at most 25%).", "Wavenumbers are unscaled, and are for this one structure at rest, with its periodic images moving in phase. Overtones, Fermi resonances, line widths, temperature, other conformers and sites, and coupling to groups that are held are all left out."], "before_the_step": {"moving_atoms": "SiH", "modes_given": "3 of 6", "bands": [{"assignment": "Si–H stretch of SiH on three Si", "at": "Si55", "modes": 1, "harmonic_per_cm": {"r²SCAN+rVV10": 2156, "rev-vdW-DF2": 2081, "PBEsol": 2095}, "with_anharmonicity_per_cm": 2075, "harmonic_with_D_per_cm": 1551, "bond_Å": {"r²SCAN+rVV10": 1.493, "rev-vdW-DF2": 1.505, "PBEsol": 1.506}, "force_constant_eV_per_Å2": 16.1}, {"assignment": "bend of SiH on three Si", "at": "Si55", "modes": 2, "harmonic_per_cm": {"r²SCAN+rVV10": 619, "rev-vdW-DF2": 592, "PBEsol": 583}, "range_per_cm": [613, 621], "harmonic_with_D_per_cm": 458, "normal_intensity_km_per_mol": {"r²SCAN+rVV10": 0.2, "rev-vdW-DF2": 0.2, "PBEsol": 0.1}}], "agreement": "rev-vdW-DF2's wavenumbers lie a mean 3.9% below r²SCAN+rVV10's. PBEsol's wavenumbers lie a mean 4.3% below r²SCAN+rVV10's.", "positions_Å": "Si55 8.66 10.36 13.69; H79 8.28 10.74 15.09"}, "after_the_step": {"moving_atoms": "HfSiCl₃", "modes_given": "3 of 15", "bands": [{"assignment": "antisymmetric Hf–Cl stretch of Cl on Hf", "at": "Cl82 Cl84 Cl85", "modes": 2, "harmonic_per_cm": {"r²SCAN+rVV10": 395, "rev-vdW-DF2": 386, "PBEsol": 393}, "normal_intensity_km_per_mol": {"r²SCAN+rVV10": 0.9, "rev-vdW-DF2": 0.6, "PBEsol": 0.8}, "bond_Å": {"r²SCAN+rVV10": 2.303, "rev-vdW-DF2": 2.311, "PBEsol": 2.296}, "force_constant_eV_per_Å2": 16.1}, {"assignment": "symmetric Hf–Cl stretch of Cl on Hf", "at": "Cl82 Cl84 Cl85", "modes": 1, "harmonic_per_cm": {"r²SCAN+rVV10": 380, "rev-vdW-DF2": 370, "PBEsol": 374}, "bond_Å": {"r²SCAN+rVV10": 2.304, "rev-vdW-DF2": 2.313, "PBEsol": 2.298}, "force_constant_eV_per_Å2": 16.1}], "strongest_left_out_for_their_coupling": ["Hf–Si stretch of Si on Hf and three Si"], "agreement": "rev-vdW-DF2's wavenumbers lie a mean 2.5% below r²SCAN+rVV10's. PBEsol's wavenumbers lie a mean 1.0% below r²SCAN+rVV10's.", "positions_Å": "Si55 8.65 10.38 13.71; Hf81 8.64 10.79 16.33; Cl82 7.53 8.98 17.23; Cl84 7.55 12.78 16.70; Cl85 10.86 10.90 16.96"}, "difference_spectrum": {"about": "r²SCAN+rVV10's harmonic spectrum of the moving groups alone, after the step less before, for a field along the normal, with Gaussian lines 20 cm⁻¹ wide at half height. These are its largest peaks above 950 cm⁻¹ that come from the bands given, each as the km/mol of one line of the same height. A band that only shifts makes a loss beside a gain, though one of the two can be too low or too weak to be listed. Gases aren't included. Nor are any groups that were held, whose intensities can change by as much or more, as an adsorbate screens or turns them.", "peaks": [{"per_cm": 2156, "mostly": "Si–H stretch of SiH on three Si"}], "held_groups": "By PBEsol's forces in fields of ±0.1 V/Å, and with each bond as a local mode, the held bonds' stretches' summed normal intensity goes from 95 to 50 km/mol for 7 Si–H."}, "run_times": ["r²SCAN+rVV10 relaxation in VASP, after a rough warm-up in PBEsol, 2 runs (80 to 83 atoms): 353 to 453 s each on 32 vCPUs (AMD EPYC).", "r²SCAN+rVV10 force constants and dipole derivatives by finite differences in VASP, after a rough warm-up in PBEsol, 3 runs (80 to 83 atoms): 1,593 to 2,701 s each on 32 vCPUs (AMD EPYC).", "r²SCAN+rVV10 forces in two fields along the normal in VASP, after a rough warm-up in PBEsol, 2 runs (80 to 83 atoms): 317 to 536 s each on 32 vCPUs (AMD EPYC, Intel Xeon).", "rev-vdW-DF2 relaxation in VASP, after a rough warm-up in PBEsol, 2 runs (80 to 83 atoms): 439 to 849 s each on 16 vCPUs (Intel Xeon).", "rev-vdW-DF2 force constants and dipole derivatives by finite differences in VASP, after a rough warm-up in PBEsol, 2 runs (80 to 83 atoms): 1,225 to 4,148 s each on 16 vCPUs (AMD EPYC).", "rev-vdW-DF2 forces in two fields along the normal in VASP, after a rough warm-up in PBEsol, 2 runs (80 to 83 atoms): 659 to 817 s each on 16 vCPUs (AMD EPYC, Intel Xeon).", "PBEsol relaxation in VASP, after a rough warm-up in PBEsol, 2 runs (80 to 83 atoms): 243 to 270 s each on 16 vCPUs (AMD EPYC, Intel Xeon).", "PBEsol force constants and dipole derivatives by finite differences in VASP, after a rough warm-up in PBEsol, 2 runs (80 to 83 atoms): 920 to 2,228 s each on 16 vCPUs (Intel Xeon).", "PBEsol Born charges by perturbation theory in VASP, after a rough warm-up in PBEsol, 2 runs (80 to 83 atoms): 1,192 to 1,440 s each on 16 vCPUs (Intel Xeon).", "PBEsol forces in two fields along the normal in VASP, after a rough warm-up in PBEsol, 2 runs (80 to 83 atoms): 228 to 387 s each on 16 vCPUs (AMD EPYC)."]}